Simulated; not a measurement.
{"material": "amorphous Mg₀.₈Si₀.₂O₁.₀₃N₀.₁₁ on 4H-SiC", "family": "amorphous insulators on GaN and silicon carbide", "design": {"channel": "4H-SiC", "host": "Mg", "guest": "Si", "share": 0.2, "nitrogen": 0.1}, "what": "one periodic stack of amorphous Mg₀.₈Si₀.₂O₁.₀₃N₀.₁₁ and 4H-SiC(0001), with two interfaces", "formula": "Mg44C120H24N8O66Si131", "method": "Quenched from the melt with the learned potential PET-MAD, and partly relaxed in r²SCAN with the channel's inner planes held. The barriers use this stack's line-up, HSE06 edges for the channel, and dielectric-dependent PBE0 edges for the vibrating glass. The channel is two mirrored halves, whose backs are capped with hydrogen and face each other across a gap.", "check_against_measurements": {"summary": "Barriers for holes were compared with 18 photoemission values from three groups, mostly of simple oxides on GaN. A change of insulator within one group's values was 0.63 eV off, against 1.03 eV for predicting no change, but among the metal oxides alone it was hardly better than predicting no change. Barriers for electrons failed the same check (1.6 eV off, no better than no change), and oxynitrides, the interface's own dipole and the other properties are unchecked.", "properties": {"barrier for holes": {"bar": "missed, with an error in a change of 0.63 eV, where 0.5 was allowed and predicting no change gives 1.03", "least_change_taken_as_resolved": "0.65 eV"}}, "failed": {"barrier for electrons": "an error in a change of 1.63 eV, against a bar of 0.50 and 1.60 for predicting no change"}}, "known_limit": "Against 12 measured cases on GaN and SiC, ten of this method's conduction edges were within about 0.8 eV, as often high as low. MgO's was about 3 eV too low, and that of an oxide of Al and Ti 1.5 eV too high. So a change in the barrier for electrons between insulators was no better than predicting none.", "caveats": ["By our own rule, a cell is partly crystallised if its cations' strongest Bragg peak is over half a perfect crystal's. Glassy ones have 0.15 to 0.4 of it, and some lie between.", "The hybrid's gaps of these glasses can miss those of real films by about 2 eV either way. Silica's is 9.9 eV against a measured 8.9 (Afanas'ev and Stesmans, 2000), and MgO's barriers on GaN are 2.3 eV for holes and 0.1 for electrons, against a measured 1.2 and 2.8 (Supardan and colleagues, 2019)."], "why_null": "On GaN, this method put the conduction edge about 3 eV too low for MgO, and 1.5 eV too high for an oxide of Al and Ti, so it gives no barrier for electrons for insulators like those.", "quench_ps": 13.8, "partly_crystallised": false, "strongest_bragg_peak_of_the_cations": 0.213, "barriers_ev": {"electrons": null, "holes": 1.286}, "r2scan_gap_at_one_k_point_ev": 1.404, "largest_force_left_ev_angstrom": 0.376, "structure_from_learned_potential": {"lattice_angstrom": [[9.228, 5.328, 0.0], [-9.228, 5.328, 0.0], [0.0, 0.0, 44.874]], "sites_fractional": [["Si", 0.0014, 0.5077, 0.6103], ["Si", 0.1689, 0.8428, 0.6098], ["Si", 0.9982, 0.0112, 0.6093], ["Si", 0.1714, 0.3491, 0.6104], ["Si", 0.3343, 0.6745, 0.609], ["Si", 0.335, 0.1802, 0.6116], ["Si", 0.506, 0.5012, 0.6115], ["Si", 0.6587, 0.8329, 0.6118], ["Si", 0.4969, 0.0066, 0.6104], ["Si", 0.6645, 0.3348, 0.6102], ["Si", 0.8333, 0.6758, 0.6103], ["Si", 0.829, 0.1678, 0.61], ["C", 0.1663, 0.673, 0.5959], ["C", 0.3329, 0.0097, 0.5964], ["C", 0.1661, 0.1771, 0.5976], ["C", 0.3395, 0.5076, 0.5968], ["C", 0.4994, 0.8398, 0.5967], ["C", 0.5018, 0.3373, 0.5955], ["C", 0.6652, 0.6714, 0.597], ["C", 0.8278, 0.0008, 0.5971], ["C", 0.6671, 0.1707, 0.5965], ["C", 0.833, 0.5052, 0.598], ["C", 0.001, 0.8432, 0.5968], ["C", 0.9986, 0.3373, 0.5974], ["Si", 0.1666, 0.6679, 0.5542], ["Si", 0.3334, 0.002, 0.5546], ["Si", 0.167, 0.1685, 0.5547], ["Si", 0.3349, 0.501, 0.5545], ["Si", 0.4999, 0.8342, 0.5545], ["Si", 0.5002, 0.3337, 0.5542], ["Si", 0.6659, 0.6673, 0.5547], ["Si", 0.8318, 0.9994, 0.5544], ["Si", 0.6666, 0.1673, 0.5543], ["Si", 0.8331, 0.5008, 0.5549], ["Si", 0.0003, 0.8353, 0.5544], ["Si", 0.9996, 0.3338, 0.5546], ["C", 0.1667, 0.5, 0.5407], ["C", 0.3333, 0.8333, 0.5407], ["C", 0.1667, 1.0, 0.5407], ["C", 0.3333, 0.3333, 0.5407], ["C", 0.5, 0.6667, 0.5407], ["C", 0.5, 0.1667, 0.5407], ["C", 0.6667, 0.5, 0.5407], ["C", 0.8333, 0.8333, 0.5407], ["C", 0.6667, 1.0, 0.5407], ["C", 0.8333, 0.3333, 0.5407], ["C", 0.0, 0.6667, 0.5407], ["C", 0.0, 0.1667, 0.5407], ["Si", 0.1667, 0.5, 0.4985], ["Si", 0.3333, 0.8333, 0.4985], ["Si", 0.1667, 1.0, 0.4985], ["Si", 0.3333, 0.3333, 0.4985], ["Si", 0.5, 0.6667, 0.4985], ["Si", 0.5, 0.1667, 0.4985], ["Si", 0.6667, 0.5, 0.4985], ["Si", 0.8333, 0.8333, 0.4985], ["Si", 0.6667, 1.0, 0.4985], ["Si", 0.8333, 0.3333, 0.4985], ["Si", 0.0, 0.6667, 0.4985], ["Si", 0.0, 0.1667, 0.4985], ["C", 0.1667, 0.6667, 0.4844], ["C", 0.3333, 0.0, 0.4844], ["C", 0.1667, 0.1667, 0.4844], ["C", 0.3333, 0.5, 0.4844], ["C", 0.5, 0.8333, 0.4844], ["C", 0.5, 0.3333, 0.4844], ["C", 0.6667, 0.6667, 0.4844], ["C", 0.8333, 0.0, 0.4844], ["C", 0.6667, 0.1667, 0.4844], ["C", 0.8333, 0.5, 0.4844], ["C", 0.0, 0.8333, 0.4844], ["C", 0.0, 0.3333, 0.4844], ["Si", 0.1667, 0.6667, 0.4424], ["Si", 0.3333, 0.0, 0.4424], ["Si", 0.1667, 0.1667, 0.4424], ["Si", 0.3333, 0.5, 0.4424], ["Si", 0.5, 0.8333, 0.4424], ["Si", 0.5, 0.3333, 0.4424], ["Si", 0.6667, 0.6667, 0.4424], ["Si", 0.8333, 0.0, 0.4424], ["Si", 0.6667, 0.1667, 0.4424], ["Si", 0.8333, 0.5, 0.4424], ["Si", 0.0, 0.8333, 0.4424], ["Si", 0.0, 0.3333, 0.4424], ["C", 1.0, 0.5, 0.4285], ["C", 0.1667, 0.8333, 0.4285], ["C", 0.0, 0.0, 0.4285], ["C", 0.1667, 0.3333, 0.4285], ["C", 0.3333, 0.6667, 0.4285], ["C", 0.3333, 0.1667, 0.4285], ["C", 0.5, 0.5, 0.4285], ["C", 0.6667, 0.8333, 0.4285], ["C", 0.5, 1.0, 0.4285], ["C", 0.6667, 0.3333, 0.4285], ["C", 0.8333, 0.6667, 0.4285], ["C", 0.8333, 0.1667, 0.4285], ["Si", 1.0, 0.5, 0.3863], ["Si", 0.1667, 0.8333, 0.3863], ["Si", 0.0, 0.0, 0.3863], ["Si", 0.1667, 0.3333, 0.3863], ["Si", 0.3333, 0.6667, 0.3863], ["Si", 0.3333, 0.1667, 0.3863], ["Si", 0.5, 0.5, 0.3863], ["Si", 0.6667, 0.8333, 0.3863], ["Si", 0.5, 1.0, 0.3863], ["Si", 0.6667, 0.3333, 0.3863], ["Si", 0.8333, 0.6667, 0.3863], ["Si", 0.8333, 0.1667, 0.3863], ["C", 0.1667, 0.6667, 0.3722], ["C", 0.3333, 0.0, 0.3722], ["C", 0.1667, 0.1667, 0.3722], ["C", 0.3333, 0.5, 0.3722], ["C", 0.5, 0.8333, 0.3722], ["C", 0.5, 0.3333, 0.3722], ["C", 0.6667, 0.6667, 0.3722], ["C", 0.8333, 0.0, 0.3722], ["C", 0.6667, 0.1667, 0.3722], ["C", 0.8333, 0.5, 0.3722], ["C", 0.0, 0.8333, 0.3722], ["C", 0.0, 0.3333, 0.3722], ["H", 0.1667, 0.6667, 0.3484], ["H", 0.3333, 0.0, 0.3484], ["H", 0.1667, 0.1667, 0.3484], ["H", 0.3333, 0.5, 0.3484], ["H", 0.5, 0.8333, 0.3484], ["H", 0.5, 0.3333, 0.3484], ["H", 0.6667, 0.6667, 0.3484], ["H", 0.8333, 0.0, 0.3484], ["H", 0.6667, 0.1667, 0.3484], ["H", 0.8333, 0.5, 0.3484], ["H", 0.0, 0.8333, 0.3484], ["H", 0.0, 0.3333, 0.3484], ["Si", 0.0053, 0.497, 0.998], ["Si", 0.1754, 0.8348, 0.0003], ["Si", 0.0011, 0.0021, 0.0007], ["Si", 0.1728, 0.3365, 0.9996], ["Si", 0.3385, 0.6701, 0.9954], ["Si", 0.3366, 0.1662, 0.0024], ["Si", 0.4984, 0.4968, 0.9993], ["Si", 0.6684, 0.8355, 0.999], ["Si", 0.5083, 0.0023, 0.0001], ["Si", 0.6645, 0.3336, 0.9992], ["Si", 0.8357, 0.6645, 0.9998], ["Si", 0.8348, 0.1704, 0.0013], ["C", 0.1696, 0.6653, 0.0125], ["C", 0.3392, 0.9999, 0.0146], ["C", 0.1676, 0.1668, 0.0142], ["C", 0.3368, 0.5036, 0.0131], ["C", 0.5032, 0.8336, 0.0132], ["C", 0.5012, 0.3352, 0.0148], ["C", 0.6679, 0.6664, 0.0124], ["C", 0.8343, 0.0003, 0.0138], ["C", 0.6688, 0.1701, 0.0147], ["C", 0.8371, 0.4989, 0.0124], ["C", 0.0038, 0.8343, 0.013], ["C", 0.0049, 0.3344, 0.0138], ["Si", 0.1673, 0.6659, 0.0553], ["Si", 0.3346, 0.9996, 0.0565], ["Si", 0.1665, 0.1669, 0.0564], ["Si", 0.3341, 0.5012, 0.0555], ["Si", 0.5002, 0.8328, 0.0556], ["Si", 0.5004, 0.3341, 0.0565], ["Si", 0.6663, 0.6665, 0.0556], ["Si", 0.833, 0.9997, 0.0562], ["Si", 0.6666, 0.1673, 0.0564], ["Si", 0.8344, 0.4996, 0.0555], ["Si", 0.0007, 0.8334, 0.0559], ["Si", 0.0012, 0.3342, 0.056], ["C", 0.1667, 0.5, 0.07], ["C", 0.3333, 0.8333, 0.07], ["C", 0.1667, 1.0, 0.07], ["C", 0.3333, 0.3333, 0.07], ["C", 0.5, 0.6667, 0.07], ["C", 0.5, 0.1667, 0.07], ["C", 0.6667, 0.5, 0.07], ["C", 0.8333, 0.8333, 0.07], ["C", 0.6667, 1.0, 0.07], ["C", 0.8333, 0.3333, 0.07], ["C", 0.0, 0.6667, 0.07], ["C", 0.0, 0.1667, 0.07], ["Si", 0.1667, 0.5, 0.1122], ["Si", 0.3333, 0.8333, 0.1122], ["Si", 0.1667, 1.0, 0.1122], ["Si", 0.3333, 0.3333, 0.1122], ["Si", 0.5, 0.6667, 0.1122], ["Si", 0.5, 0.1667, 0.1122], ["Si", 0.6667, 0.5, 0.1122], ["Si", 0.8333, 0.8333, 0.1122], ["Si", 0.6667, 1.0, 0.1122], ["Si", 0.8333, 0.3333, 0.1122], ["Si", 0.0, 0.6667, 0.1122], ["Si", 0.0, 0.1667, 0.1122], ["C", 0.1667, 0.6667, 0.1263], ["C", 0.3333, 0.0, 0.1263], ["C", 0.1667, 0.1667, 0.1263], ["C", 0.3333, 0.5, 0.1263], ["C", 0.5, 0.8333, 0.1263], ["C", 0.5, 0.3333, 0.1263], ["C", 0.6667, 0.6667, 0.1263], ["C", 0.8333, 0.0, 0.1263], ["C", 0.6667, 0.1667, 0.1263], ["C", 0.8333, 0.5, 0.1263], ["C", 0.0, 0.8333, 0.1263], ["C", 0.0, 0.3333, 0.1263], ["Si", 0.1667, 0.6667, 0.1683], ["Si", 0.3333, 0.0, 0.1683], ["Si", 0.1667, 0.1667, 0.1683], ["Si", 0.3333, 0.5, 0.1683], ["Si", 0.5, 0.8333, 0.1683], ["Si", 0.5, 0.3333, 0.1683], ["Si", 0.6667, 0.6667, 0.1683], ["Si", 0.8333, 0.0, 0.1683], ["Si", 0.6667, 0.1667, 0.1683], ["Si", 0.8333, 0.5, 0.1683], ["Si", 0.0, 0.8333, 0.1683], ["Si", 0.0, 0.3333, 0.1683], ["C", 1.0, 0.5, 0.1822], ["C", 0.1667, 0.8333, 0.1822], ["C", 0.0, 0.0, 0.1822], ["C", 0.1667, 0.3333, 0.1822], ["C", 0.3333, 0.6667, 0.1822], ["C", 0.3333, 0.1667, 0.1822], ["C", 0.5, 0.5, 0.1822], ["C", 0.6667, 0.8333, 0.1822], ["C", 0.5, 1.0, 0.1822], ["C", 0.6667, 0.3333, 0.1822], ["C", 0.8333, 0.6667, 0.1822], ["C", 0.8333, 0.1667, 0.1822], ["Si", 1.0, 0.5, 0.2244], ["Si", 0.1667, 0.8333, 0.2244], ["Si", 0.0, 0.0, 0.2244], ["Si", 0.1667, 0.3333, 0.2244], ["Si", 0.3333, 0.6667, 0.2244], ["Si", 0.3333, 0.1667, 0.2244], ["Si", 0.5, 0.5, 0.2244], ["Si", 0.6667, 0.8333, 0.2244], ["Si", 0.5, 1.0, 0.2244], ["Si", 0.6667, 0.3333, 0.2244], ["Si", 0.8333, 0.6667, 0.2244], ["Si", 0.8333, 0.1667, 0.2244], ["C", 0.1667, 0.6667, 0.2385], ["C", 0.3333, 0.0, 0.2385], ["C", 0.1667, 0.1667, 0.2385], ["C", 0.3333, 0.5, 0.2385], ["C", 0.5, 0.8333, 0.2385], ["C", 0.5, 0.3333, 0.2385], ["C", 0.6667, 0.6667, 0.2385], ["C", 0.8333, 0.0, 0.2385], ["C", 0.6667, 0.1667, 0.2385], ["C", 0.8333, 0.5, 0.2385], ["C", 0.0, 0.8333, 0.2385], ["C", 0.0, 0.3333, 0.2385], ["H", 0.1667, 0.6667, 0.2623], ["H", 0.3333, 0.0, 0.2623], ["H", 0.1667, 0.1667, 0.2623], ["H", 0.3333, 0.5, 0.2623], ["H", 0.5, 0.8333, 0.2623], ["H", 0.5, 0.3333, 0.2623], ["H", 0.6667, 0.6667, 0.2623], ["H", 0.8333, 0.0, 0.2623], ["H", 0.6667, 0.1667, 0.2623], ["H", 0.8333, 0.5, 0.2623], ["H", 0.0, 0.8333, 0.2623], ["H", 0.0, 0.3333, 0.2623], ["Mg", 0.3275, 0.0163, 0.6671], ["O", 0.6299, 0.9028, 0.8288], ["Mg", 0.0102, 0.833, 0.9483], ["N", 0.4038, 0.7916, 0.7608], ["Si", 0.8862, 0.1239, 0.7791], ["Mg", 0.0094, 0.858, 0.6646], ["O", 0.7382, 0.2078, 0.7159], ["Mg", 0.324, 0.1596, 0.7215], ["N", 0.182, 0.8963, 0.8032], ["O", 0.6467, 0.3277, 0.9633], ["O", 0.8284, 0.1709, 0.9655], ["Mg", 0.6729, 0.3455, 0.7264], ["O", 0.6804, 0.7198, 0.7814], ["O", 0.9971, 0.0025, 0.9625], ["O", 0.082, 0.513, 0.8188], ["Mg", 0.0902, 0.0027, 0.7847], ["Si", 0.1766, 0.537, 0.6618], ["O", 0.1569, 0.8152, 0.7333], ["O", 0.32, 0.6674, 0.6456], ["O", 0.2161, 0.3047, 0.8448], ["O", 0.1848, 0.845, 0.9634], ["O", 0.9128, 0.8445, 0.8403], ["Mg", 0.3808, 0.7201, 0.7191], ["O", 0.8408, 0.5082, 0.7451], ["Mg", 0.1986, 0.7093, 0.931], ["O", 0.8317, 0.3718, 0.9167], ["O", 0.306, 0.336, 0.714], ["O", 0.2841, 0.1589, 0.9139], ["Mg", 0.0384, 0.6038, 0.7288], ["O", 0.5296, 0.1642, 0.9148], ["Mg", 0.6897, 0.1923, 0.94], ["Mg", 0.9013, 0.8069, 0.8826], ["Mg", 0.0593, 0.3179, 0.8267], ["O", 0.6484, 0.3176, 0.6471], ["O", 0.9904, 0.0296, 0.6477], ["O", 0.9782, 0.0918, 0.8046], ["Mg", 0.0517, 0.0627, 0.8476], ["O", 0.5285, 0.7498, 0.8935], ["O", 0.1829, 0.3895, 0.6475], ["Mg", 0.1657, 0.1675, 0.9438], ["O", 0.5355, 0.914, 0.6974], ["O", 0.7347, 0.9916, 0.764], ["O", 0.4915, 0.0135, 0.646], ["O", 0.0183, 0.2279, 0.6894], ["Mg", 0.7227, 0.1244, 0.8326], ["Mg", 0.7088, 0.4925, 0.8418], ["O", 0.1872, 0.5747, 0.6964], ["N", 0.3446, 0.6769, 0.9577], ["O", 0.8163, 0.1469, 0.6477], ["O", 0.6765, 0.8413, 0.9609], ["O", 0.0171, 0.4872, 0.9607], ["O", 0.9991, 0.1914, 0.752], ["O", 0.8365, 0.6701, 0.9629], ["O", 0.8252, 0.548, 0.8062], ["N", 0.5869, 0.3675, 0.8754], ["Mg", 0.234, 0.59, 0.7837], ["O", 0.4736, 0.1205, 0.758], ["O", 0.025, 0.513, 0.6469], ["O", 0.8985, 0.592, 0.8645], ["O", 0.351, 0.8802, 0.9092], ["Mg", 0.5022, 0.8463, 0.934], ["O", 0.545, 0.3918, 0.755], ["O", 0.3346, 0.1624, 0.9662], ["Mg", 0.5636, 0.824, 0.7879], ["Si", 0.0486, 0.8715, 0.7223], ["Mg", 0.2916, 0.8906, 0.7688], ["Mg", 0.5888, 0.0265, 0.7409], ["Si", 0.6298, 0.8407, 0.6855], ["O", 0.4985, 0.4908, 0.9615], ["O", 0.4762, 0.1779, 0.6924], ["Mg", 0.0043, 0.4832, 0.8637], ["Si", 0.8878, 0.1492, 0.89], ["Mg", 0.7586, 0.8353, 0.744], ["O", 0.11, 0.531, 0.9058], ["O", 0.6086, 0.4374, 0.6947], ["N", 0.901, 0.2459, 0.8596], ["N", 0.3424, 0.2076, 0.6495], ["O", 0.9974, 0.2555, 0.9189], ["O", 0.4577, 0.2733, 0.8091], ["O", 0.7062, 0.6542, 0.9028], ["O", 0.9407, 0.0274, 0.8879], ["O", 0.7287, 0.0553, 0.9085], ["O", 0.3171, 0.4647, 0.7848], ["Mg", 0.3197, 0.2724, 0.8777], ["O", 0.269, 0.1746, 0.7635], ["Mg", 0.3289, 0.5016, 0.9391], ["Mg", 0.3653, 0.019, 0.9424], ["O", 0.5287, 0.4858, 0.6474], ["Mg", 0.7317, 0.5682, 0.7725], ["Mg", 0.3484, 0.0542, 0.8286], ["O", 0.1695, 0.8543, 0.646], ["Mg", 0.7226, 0.6339, 0.6811], ["N", 0.5315, 0.0835, 0.8535], ["Mg", 0.2072, 0.3262, 0.7543], ["Mg", 0.9491, 0.2976, 0.7247], ["Mg", 0.4958, 0.494, 0.7228], ["Mg", 0.3849, 0.4182, 0.8203], ["O", 0.5709, 0.5956, 0.8484], ["Si", 0.4401, 0.2415, 0.7741], ["O", 0.5201, 0.0076, 0.9634], ["O", 0.0479, 0.8164, 0.9086], ["Mg", 0.777, 0.504, 0.8997], ["O", 0.233, 0.0708, 0.8584], ["Si", 0.5565, 0.2027, 0.8797], ["Mg", 0.838, 0.0243, 0.9426], ["O", 0.6405, 0.8233, 0.6487], ["Si", 0.5482, 0.6117, 0.8851], ["Si", 0.5149, 0.325, 0.6665], ["Mg", 0.2101, 0.2607, 0.6767], ["Mg", 0.2292, 0.9641, 0.8921], ["Mg", 0.7237, 0.7831, 0.8255], ["O", 0.8027, 0.965, 0.6917], ["Si", 0.9073, 0.0961, 0.6699], ["Mg", 0.9229, 0.4507, 0.7861], ["O", 0.9698, 0.9086, 0.7485], ["N", 0.5968, 0.7014, 0.7077], ["Mg", 0.6322, 0.1306, 0.6775], ["O", 0.186, 0.3368, 0.9632], ["O", 0.1531, 0.0069, 0.6987], ["O", 0.8385, 0.2323, 0.7948], ["O", 0.8411, 0.6968, 0.6458], ["Si", 0.9898, 0.4065, 0.9275], ["Mg", 0.0023, 0.7277, 0.8256], ["Mg", 0.5266, 0.9033, 0.8702], ["Mg", 0.4802, 0.3091, 0.9368], ["O", 0.9237, 0.7493, 0.701], ["O", 0.4136, 0.4708, 0.9014], ["O", 0.0745, 0.4739, 0.7528], ["Mg", 0.6682, 0.6637, 0.946]]}, "structure_after_r2scan": {"lattice_angstrom": [[9.228, 5.328, 0.0], [-9.228, 5.328, 0.0], [0.0, 0.0, 44.874]], "sites_fractional": [["Si", 0.9995, 0.5025, 0.6105], ["Si", 0.1664, 0.8361, 0.6099], ["Si", 0.9962, 0.0036, 0.6095], ["Si", 0.1687, 0.3428, 0.6103], ["Si", 0.332, 0.6688, 0.6097], ["Si", 0.3334, 0.174, 0.6124], ["Si", 0.5049, 0.4958, 0.6121], ["Si", 0.6565, 0.8262, 0.6121], ["Si", 0.4952, 0.9998, 0.6107], ["Si", 0.6633, 0.3296, 0.6104], ["Si", 0.8315, 0.6699, 0.6103], ["Si", 0.8282, 0.1621, 0.6105], ["C", 0.1648, 0.6677, 0.596], ["C", 0.3315, 0.0044, 0.5967], ["C", 0.1645, 0.1714, 0.598], ["C", 0.3379, 0.5027, 0.5972], ["C", 0.4975, 0.834, 0.5968], ["C", 0.4999, 0.332, 0.5959], ["C", 0.6635, 0.666, 0.597], ["C", 0.8266, 0.9956, 0.5973], ["C", 0.666, 0.1654, 0.5968], ["C", 0.8315, 0.5001, 0.5979], ["C", 0.9992, 0.8375, 0.5965], ["C", 0.9965, 0.3324, 0.5975], ["Si", 0.1664, 0.667, 0.5543], ["Si", 0.3332, 0.0013, 0.5548], ["Si", 0.1668, 0.1677, 0.5549], ["Si", 0.335, 0.5004, 0.5548], ["Si", 0.4995, 0.8332, 0.5547], ["Si", 0.4998, 0.3328, 0.5545], ["Si", 0.6654, 0.6663, 0.5549], ["Si", 0.8314, 0.9984, 0.5547], ["Si", 0.6665, 0.1664, 0.5546], ["Si", 0.8329, 0.4998, 0.555], ["Si", 0.9999, 0.8344, 0.5545], ["Si", 0.9991, 0.3328, 0.5547], ["C", 0.1667, 0.5, 0.5407], ["C", 0.3333, 0.8333, 0.5407], ["C", 0.1667, 1.0, 0.5407], ["C", 0.3333, 0.3333, 0.5407], ["C", 0.5, 0.6667, 0.5407], ["C", 0.5, 0.1667, 0.5407], ["C", 0.6667, 0.5, 0.5407], ["C", 0.8333, 0.8333, 0.5407], ["C", 0.6667, 1.0, 0.5407], ["C", 0.8333, 0.3333, 0.5407], ["C", 0.0, 0.6667, 0.5407], ["C", 0.0, 0.1667, 0.5407], ["Si", 0.1667, 0.5, 0.4985], ["Si", 0.3333, 0.8333, 0.4985], ["Si", 0.1667, 1.0, 0.4985], ["Si", 0.3333, 0.3333, 0.4985], ["Si", 0.5, 0.6667, 0.4985], ["Si", 0.5, 0.1667, 0.4985], ["Si", 0.6667, 0.5, 0.4985], ["Si", 0.8333, 0.8333, 0.4985], ["Si", 0.6667, 1.0, 0.4985], ["Si", 0.8333, 0.3333, 0.4985], ["Si", 0.0, 0.6667, 0.4985], ["Si", 0.0, 0.1667, 0.4985], ["C", 0.1667, 0.6667, 0.4844], ["C", 0.3333, 0.0, 0.4844], ["C", 0.1667, 0.1667, 0.4844], ["C", 0.3333, 0.5, 0.4844], ["C", 0.5, 0.8333, 0.4844], ["C", 0.5, 0.3333, 0.4844], ["C", 0.6667, 0.6667, 0.4844], ["C", 0.8333, 0.0, 0.4844], ["C", 0.6667, 0.1667, 0.4844], ["C", 0.8333, 0.5, 0.4844], ["C", 0.0, 0.8333, 0.4844], ["C", 0.0, 0.3333, 0.4844], ["Si", 0.1667, 0.6667, 0.4424], ["Si", 0.3333, 0.0, 0.4424], ["Si", 0.1667, 0.1667, 0.4424], ["Si", 0.3333, 0.5, 0.4424], ["Si", 0.5, 0.8333, 0.4424], ["Si", 0.5, 0.3333, 0.4424], ["Si", 0.6667, 0.6667, 0.4424], ["Si", 0.8333, 0.0, 0.4424], ["Si", 0.6667, 0.1667, 0.4424], ["Si", 0.8333, 0.5, 0.4424], ["Si", 0.0, 0.8333, 0.4424], ["Si", 0.0, 0.3333, 0.4424], ["C", 1.0, 0.5, 0.4285], ["C", 0.1667, 0.8333, 0.4285], ["C", 0.0, 0.0, 0.4285], ["C", 0.1667, 0.3333, 0.4285], ["C", 0.3333, 0.6667, 0.4285], ["C", 0.3333, 0.1667, 0.4285], ["C", 0.5, 0.5, 0.4285], ["C", 0.6667, 0.8333, 0.4285], ["C", 0.5, 1.0, 0.4285], ["C", 0.6667, 0.3333, 0.4285], ["C", 0.8333, 0.6667, 0.4285], ["C", 0.8333, 0.1667, 0.4285], ["Si", 1.0, 0.5, 0.3863], ["Si", 0.1667, 0.8333, 0.3863], ["Si", 0.0, 0.0, 0.3863], ["Si", 0.1667, 0.3333, 0.3863], ["Si", 0.3333, 0.6667, 0.3863], ["Si", 0.3333, 0.1667, 0.3863], ["Si", 0.5, 0.5, 0.3863], ["Si", 0.6667, 0.8333, 0.3863], ["Si", 0.5, 1.0, 0.3863], ["Si", 0.6667, 0.3333, 0.3863], ["Si", 0.8333, 0.6667, 0.3863], ["Si", 0.8333, 0.1667, 0.3863], ["C", 0.1667, 0.6667, 0.3722], ["C", 0.3333, 0.0, 0.3722], ["C", 0.1667, 0.1667, 0.3722], ["C", 0.3333, 0.5, 0.3722], ["C", 0.5, 0.8333, 0.3722], ["C", 0.5, 0.3333, 0.3722], ["C", 0.6667, 0.6667, 0.3722], ["C", 0.8333, 0.0, 0.3722], ["C", 0.6667, 0.1667, 0.3722], ["C", 0.8333, 0.5, 0.3722], ["C", 0.0, 0.8333, 0.3722], ["C", 0.0, 0.3333, 0.3722], ["H", 0.1667, 0.6667, 0.3484], ["H", 0.3333, 0.0, 0.3484], ["H", 0.1667, 0.1667, 0.3484], ["H", 0.3333, 0.5, 0.3484], ["H", 0.5, 0.8333, 0.3484], ["H", 0.5, 0.3333, 0.3484], ["H", 0.6667, 0.6667, 0.3484], ["H", 0.8333, 0.0, 0.3484], ["H", 0.6667, 0.1667, 0.3484], ["H", 0.8333, 0.5, 0.3484], ["H", 0.0, 0.8333, 0.3484], ["H", 0.0, 0.3333, 0.3484], ["Si", 0.0041, 0.4974, 0.9991], ["Si", 0.1718, 0.8317, 0.0005], ["Si", 0.0007, 0.998, 0.0015], ["Si", 0.1662, 0.3346, 0.9995], ["Si", 0.3365, 0.6648, 0.9969], ["Si", 0.3371, 0.1689, 0.0005], ["Si", 0.4985, 0.4963, 0.9991], ["Si", 0.6653, 0.8313, 0.0002], ["Si", 0.5052, 0.0003, 0.0004], ["Si", 0.6673, 0.334, 0.999], ["Si", 0.8369, 0.6679, 0.9996], ["Si", 0.8368, 0.1717, 0.0019], ["C", 0.1688, 0.6646, 0.0134], ["C", 0.337, 0.001, 0.0137], ["C", 0.1676, 0.1673, 0.0135], ["C", 0.3339, 0.4978, 0.0132], ["C", 0.5013, 0.8324, 0.0139], ["C", 0.5024, 0.3343, 0.0142], ["C", 0.6669, 0.6649, 0.0132], ["C", 0.8335, 0.9997, 0.0138], ["C", 0.6688, 0.1687, 0.0143], ["C", 0.8365, 0.5, 0.0125], ["C", 0.0036, 0.8331, 0.0142], ["C", 0.0031, 0.3342, 0.0149], ["Si", 0.1671, 0.6659, 0.0555], ["Si", 0.3342, 0.0001, 0.056], ["Si", 0.167, 0.1673, 0.0559], ["Si", 0.3333, 0.4996, 0.0554], ["Si", 0.4998, 0.8327, 0.0557], ["Si", 0.5005, 0.3337, 0.056], ["Si", 0.666, 0.6659, 0.0557], ["Si", 0.8328, 0.9997, 0.0562], ["Si", 0.6667, 0.1671, 0.0561], ["Si", 0.834, 0.5, 0.0554], ["Si", 0.0006, 0.8329, 0.0562], ["Si", 0.001, 0.3341, 0.0564], ["C", 0.1667, 0.5, 0.07], ["C", 0.3333, 0.8333, 0.07], ["C", 0.1667, 1.0, 0.07], ["C", 0.3333, 0.3333, 0.07], ["C", 0.5, 0.6667, 0.07], ["C", 0.5, 0.1667, 0.07], ["C", 0.6667, 0.5, 0.07], ["C", 0.8333, 0.8333, 0.07], ["C", 0.6667, 1.0, 0.07], ["C", 0.8333, 0.3333, 0.07], ["C", 0.0, 0.6667, 0.07], ["C", 0.0, 0.1667, 0.07], ["Si", 0.1667, 0.5, 0.1122], ["Si", 0.3333, 0.8333, 0.1122], ["Si", 0.1667, 1.0, 0.1122], ["Si", 0.3333, 0.3333, 0.1122], ["Si", 0.5, 0.6667, 0.1122], ["Si", 0.5, 0.1667, 0.1122], ["Si", 0.6667, 0.5, 0.1122], ["Si", 0.8333, 0.8333, 0.1122], ["Si", 0.6667, 1.0, 0.1122], ["Si", 0.8333, 0.3333, 0.1122], ["Si", 0.0, 0.6667, 0.1122], ["Si", 0.0, 0.1667, 0.1122], ["C", 0.1667, 0.6667, 0.1263], ["C", 0.3333, 0.0, 0.1263], ["C", 0.1667, 0.1667, 0.1263], ["C", 0.3333, 0.5, 0.1263], ["C", 0.5, 0.8333, 0.1263], ["C", 0.5, 0.3333, 0.1263], ["C", 0.6667, 0.6667, 0.1263], ["C", 0.8333, 0.0, 0.1263], ["C", 0.6667, 0.1667, 0.1263], ["C", 0.8333, 0.5, 0.1263], ["C", 0.0, 0.8333, 0.1263], ["C", 0.0, 0.3333, 0.1263], ["Si", 0.1667, 0.6667, 0.1683], ["Si", 0.3333, 0.0, 0.1683], ["Si", 0.1667, 0.1667, 0.1683], ["Si", 0.3333, 0.5, 0.1683], ["Si", 0.5, 0.8333, 0.1683], ["Si", 0.5, 0.3333, 0.1683], ["Si", 0.6667, 0.6667, 0.1683], ["Si", 0.8333, 0.0, 0.1683], ["Si", 0.6667, 0.1667, 0.1683], ["Si", 0.8333, 0.5, 0.1683], ["Si", 0.0, 0.8333, 0.1683], ["Si", 0.0, 0.3333, 0.1683], ["C", 1.0, 0.5, 0.1822], ["C", 0.1667, 0.8333, 0.1822], ["C", 0.0, 0.0, 0.1822], ["C", 0.1667, 0.3333, 0.1822], ["C", 0.3333, 0.6667, 0.1822], ["C", 0.3333, 0.1667, 0.1822], ["C", 0.5, 0.5, 0.1822], ["C", 0.6667, 0.8333, 0.1822], ["C", 0.5, 1.0, 0.1822], ["C", 0.6667, 0.3333, 0.1822], ["C", 0.8333, 0.6667, 0.1822], ["C", 0.8333, 0.1667, 0.1822], ["Si", 1.0, 0.5, 0.2244], ["Si", 0.1667, 0.8333, 0.2244], ["Si", 0.0, 0.0, 0.2244], ["Si", 0.1667, 0.3333, 0.2244], ["Si", 0.3333, 0.6667, 0.2244], ["Si", 0.3333, 0.1667, 0.2244], ["Si", 0.5, 0.5, 0.2244], ["Si", 0.6667, 0.8333, 0.2244], ["Si", 0.5, 1.0, 0.2244], ["Si", 0.6667, 0.3333, 0.2244], ["Si", 0.8333, 0.6667, 0.2244], ["Si", 0.8333, 0.1667, 0.2244], ["C", 0.1667, 0.6667, 0.2385], ["C", 0.3333, 0.0, 0.2385], ["C", 0.1667, 0.1667, 0.2385], ["C", 0.3333, 0.5, 0.2385], ["C", 0.5, 0.8333, 0.2385], ["C", 0.5, 0.3333, 0.2385], ["C", 0.6667, 0.6667, 0.2385], ["C", 0.8333, 0.0, 0.2385], ["C", 0.6667, 0.1667, 0.2385], ["C", 0.8333, 0.5, 0.2385], ["C", 0.0, 0.8333, 0.2385], ["C", 0.0, 0.3333, 0.2385], ["H", 0.1667, 0.6667, 0.2623], ["H", 0.3333, 0.0, 0.2623], ["H", 0.1667, 0.1667, 0.2623], ["H", 0.3333, 0.5, 0.2623], ["H", 0.5, 0.8333, 0.2623], ["H", 0.5, 0.3333, 0.2623], ["H", 0.6667, 0.6667, 0.2623], ["H", 0.8333, 0.0, 0.2623], ["H", 0.6667, 0.1667, 0.2623], ["H", 0.8333, 0.5, 0.2623], ["H", 0.0, 0.8333, 0.2623], ["H", 0.0, 0.3333, 0.2623], ["Mg", 0.3229, 0.9986, 0.6675], ["O", 0.6127, 0.8359, 0.8286], ["Mg", 0.021, 0.8412, 0.9433], ["N", 0.3828, 0.7186, 0.7623], ["Si", 0.8779, 0.0657, 0.7796], ["Mg", 0.0048, 0.8429, 0.6657], ["O", 0.7364, 0.1757, 0.7164], ["Mg", 0.3216, 0.1358, 0.7205], ["N", 0.1796, 0.8435, 0.8042], ["O", 0.6573, 0.3268, 0.9628], ["O", 0.846, 0.1836, 0.9651], ["Mg", 0.6747, 0.3193, 0.7233], ["O", 0.6708, 0.6582, 0.779], ["O", 0.9951, 0.9941, 0.9643], ["O", 0.0868, 0.4429, 0.8213], ["Mg", 0.0956, 0.9542, 0.7848], ["Si", 0.1709, 0.525, 0.6618], ["O", 0.1496, 0.7712, 0.7331], ["O", 0.314, 0.6582, 0.6463], ["O", 0.2007, 0.2284, 0.8476], ["O", 0.1782, 0.8337, 0.9638], ["O", 0.8847, 0.7651, 0.8411], ["Mg", 0.3801, 0.6843, 0.7191], ["O", 0.8411, 0.4816, 0.7403], ["Mg", 0.1765, 0.6621, 0.9363], ["O", 0.8623, 0.3345, 0.9185], ["O", 0.3066, 0.3132, 0.7163], ["O", 0.1976, 0.0326, 0.9178], ["Mg", 0.0447, 0.5614, 0.7313], ["O", 0.5066, 0.1392, 0.9155], ["Mg", 0.6859, 0.1814, 0.9396], ["Mg", 0.8744, 0.7537, 0.8839], ["Mg", 0.0502, 0.2452, 0.8278], ["O", 0.6478, 0.3094, 0.6472], ["O", 0.9879, 0.0147, 0.6478], ["O", 0.9707, 0.031, 0.8047], ["Mg", 0.0242, 0.9838, 0.8465], ["O", 0.4821, 0.6542, 0.8968], ["O", 0.1773, 0.3787, 0.6476], ["Mg", 0.1556, 0.1564, 0.9429], ["O", 0.5289, 0.8889, 0.6987], ["O", 0.7274, 0.9371, 0.7636], ["O", 0.488, 1.0, 0.6463], ["O", 0.0201, 0.2056, 0.6904], ["Mg", 0.7059, 0.0557, 0.8349], ["Mg", 0.7456, 0.4433, 0.8426], ["O", 0.1834, 0.5465, 0.697], ["N", 0.3427, 0.6628, 0.96], ["O", 0.8179, 0.1375, 0.6484], ["O", 0.67, 0.8332, 0.9625], ["O", 0.0169, 0.4817, 0.9626], ["O", 0.9917, 0.1432, 0.7531], ["O", 0.8419, 0.6847, 0.9634], ["O", 0.8359, 0.4956, 0.8048], ["N", 0.6381, 0.3394, 0.8771], ["Mg", 0.2335, 0.5294, 0.786], ["O", 0.4697, 0.0583, 0.7613], ["O", 0.0215, 0.5058, 0.6473], ["O", 0.9356, 0.5423, 0.8629], ["O", 0.3381, 0.8281, 0.9097], ["Mg", 0.4954, 0.8372, 0.939], ["O", 0.543, 0.3332, 0.7555], ["O", 0.3378, 0.175, 0.9639], ["Mg", 0.556, 0.7682, 0.7864], ["Si", 0.0462, 0.834, 0.7227], ["Mg", 0.2884, 0.8366, 0.7693], ["Mg", 0.5986, 0.9988, 0.7408], ["Si", 0.6255, 0.819, 0.6859], ["O", 0.5006, 0.4908, 0.9618], ["O", 0.4794, 0.1601, 0.6927], ["Mg", 0.0131, 0.4129, 0.867], ["Si", 0.8723, 0.0869, 0.8913], ["Mg", 0.762, 0.7876, 0.7429], ["O", 0.1368, 0.4683, 0.9137], ["O", 0.6013, 0.4183, 0.6955], ["N", 0.8911, 0.1806, 0.8606], ["N", 0.3408, 0.1964, 0.6508], ["O", 0.9921, 0.1832, 0.9201], ["O", 0.4446, 0.2076, 0.8101], ["O", 0.6901, 0.5992, 0.9035], ["O", 0.909, 0.9538, 0.8877], ["O", 0.7154, 0.0115, 0.9115], ["O", 0.3112, 0.3994, 0.7879], ["Mg", 0.2647, 0.1692, 0.8823], ["O", 0.2678, 0.1233, 0.7628], ["Mg", 0.328, 0.5057, 0.9324], ["Mg", 0.3454, 0.0033, 0.9412], ["O", 0.5267, 0.4762, 0.648], ["Mg", 0.7373, 0.5163, 0.7721], ["Mg", 0.3397, 0.9979, 0.8308], ["O", 0.1643, 0.8432, 0.6459], ["Mg", 0.7133, 0.6118, 0.68], ["N", 0.5204, 0.0284, 0.8572], ["Mg", 0.2014, 0.2752, 0.756], ["Mg", 0.9433, 0.2558, 0.7268], ["Mg", 0.4978, 0.4695, 0.7277], ["Mg", 0.3752, 0.3493, 0.824], ["O", 0.5424, 0.5228, 0.8498], ["Si", 0.4366, 0.1829, 0.7748], ["O", 0.5146, 0.0047, 0.9636], ["O", 0.0041, 0.7182, 0.9102], ["Mg", 0.8341, 0.4908, 0.9022], ["O", 0.2026, 0.9863, 0.8601], ["Si", 0.5618, 0.1654, 0.8805], ["Mg", 0.8348, 0.0124, 0.9467], ["O", 0.6333, 0.8089, 0.6488], ["Si", 0.5285, 0.533, 0.8862], ["Si", 0.5134, 0.3094, 0.6669], ["Mg", 0.2182, 0.2648, 0.6775], ["Mg", 0.1902, 0.8661, 0.892], ["Mg", 0.6953, 0.7063, 0.8257], ["O", 0.7972, 0.9483, 0.6912], ["Si", 0.9061, 0.0801, 0.6699], ["Mg", 0.9298, 0.389, 0.7907], ["O", 0.9724, 0.8701, 0.7501], ["N", 0.5919, 0.6778, 0.7076], ["Mg", 0.6265, 0.1015, 0.6782], ["O", 0.1521, 0.3285, 0.9617], ["O", 0.1556, 0.9717, 0.6998], ["O", 0.8285, 0.1698, 0.7967], ["O", 0.8383, 0.687, 0.6458], ["Si", 0.0054, 0.3483, 0.9363], ["Mg", 0.0076, 0.6776, 0.8263], ["Mg", 0.4858, 0.8319, 0.8749], ["Mg", 0.5026, 0.3205, 0.9373], ["O", 0.9096, 0.7321, 0.7013], ["O", 0.4044, 0.3821, 0.9043], ["O", 0.0652, 0.4218, 0.7555], ["Mg", 0.6684, 0.6594, 0.9446]]}, "definitions": "The barrier for holes is the channel's valence edge less the insulator's, and that for electrons is the insulator's conduction edge less the channel's. By our own rule, the glass's valence edge passes over one filled level for every 20 anions, which in oxides usually puts it 0.2 to 0.7 eV under the highest, and with nitrogen can put it further. Its conduction edge passes over up to as many empty levels that are spread over fewer than ten atoms.", "run_times": ["r²SCAN and HSE06 on the channel's crystal (8 atoms): 8 s on 16 vCPUs (Intel Xeon).", "melt, quench and vibrations of the glass with PET-MAD, 6 runs (129 atoms): 1,455 to 1,826 s each on 4 vCPUs (Intel Xeon).", "r²SCAN relaxation of the glass in the DFT code, 6 runs (129 atoms): 192 to 346 s each on 16 vCPUs (Intel Xeon).", "levels of the glass in the DFT code, once with HSE06 and twice with dielectric-dependent PBE0, 6 runs (129 atoms): 408 to 715 s each on 16 vCPUs (Intel Xeon).", "melt and quench of the insulator on the channel with PET-MAD, 10 runs (297 atoms): 570 to 1,697 s each on 16 vCPUs (AMD EPYC, Intel Xeon).", "r²SCAN relaxation of the stack in the DFT code, 10 runs (393 atoms): 175 to 640 s each on 16 vCPUs (Intel Xeon)."]}